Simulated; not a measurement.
{"formula": "Cu2In2SeS3", "space_group": "C2", "property": "Seebeck coefficient against doping and temperature", "of": {"carriers": "holes"}, "method": {"name": "Boltzmann equation at a constant relaxation time, on r²SCAN's bands with spin–orbit coupling", "program": "The DFT code and BoltzTraP2 26.3.1", "known_error": "In our tests on 18 doped crystals with gaps under 1 eV in r²SCAN, it missed 76 measured coefficients by 24 μV/K in the median, and nine in ten by under 100."}, "notes": ["BoltzTraP2 interpolated the bands from 398 k-points that symmetry leaves distinct, and misses further points near the edges by about 2 meV.", "The undoped values hang on the gap, and the coefficient above all on the assumption that electrons and holes have the same relaxation time. At 300 K they hold only for a perfect crystal, since a real one's defects can outnumber so few carriers.", "Each mass is that of one parabolic band with as many holes and the same conductivity or Seebeck coefficient. Those are of the holes alone, and count the undoped crystal's own among them.", "The values without an axis are for grains of all orientations side by side. In so low a symmetry the axes are the conductivity's principal ones, which are found anew at each doping and temperature.", "While one sign of carrier conducts, the coefficient depends on how the relaxation time changes with energy, and not on its length. The second set of values has scattering in proportion to the density of states, which in doped crystals missed measurements by more, nearly always falling short, and sometimes had the wrong sign.", "Doping only moves the Fermi level in the static crystal's bands, which is crude at 10²¹ per cm³. Phonon drag and polarons are left out, and whether the crystal can be so doped or so heated isn't calculated.", "The remaining notes are on the crystal's structure and ground state.", "r²SCAN puts Cu's and Ag's filled d levels too high, so such a compound's gap is typically 0.6 to 1.1 eV too narrow, and can close."], "caution": "Some of these results are doubtful; see the notes after them.", "structure": {"cell": {"a": 12.565, "b": 5.593, "c": 5.586, "beta": 116.28}, "sites": [["Cu", "4c", 0.1324, 0, 0.3984], ["In", "4c", 0.1263, 0.4805, 0.8717], ["Se", "2a", 0, 0.7727, 0], ["S", "2b", 0, 0.2086, 0.5], ["S", "4c", 0.25, 0.7368, 0.7243]], "relaxed_in": "r²SCAN", "starting_structure": "a calculated one from the Open Quantum Materials Database"}, "values": {"net_doping_per_cm3": [1e+18, 1e+19, 1e+20, 1e+21], "seebeck_coefficient_microvolt_per_K": {"300 K": [562, 374, 206, 78], "600 K": [-110, 392, 305, 136], "900 K": [-110, 14, 331, 174]}, "seebeck_coefficient_with_scattering_by_density_of_states_microvolt_per_K": {"300 K": [171, 247, 105, 43], "600 K": [-224, -315, 104, 78], "900 K": [-128, -169, -221, 78]}, "seebeck_coefficient_by_axis_microvolt_per_K": {"best conducting": {"300 K": [532, 343, 183, 72], "600 K": [-79, 393, 288, 129], "900 K": [-116, 38, 325, 170]}, "second": {"300 K": [576, 387, 211, 78], "600 K": [-119, 389, 307, 136], "900 K": [-100, 4, 330, 173]}, "third": {"300 K": [624, 437, 248, 85], "600 K": [-135, 395, 329, 143], "900 K": [-116, -2, 340, 178]}}, "conductivity_over_relaxation_time_1e18_per_ohm_m_s": {"300 K": [0.03, 0.3, 2.8, 25], "600 K": [0.22, 0.29, 2.5, 23], "900 K": [1.1, 0.86, 2.4, 21]}, "conductivity_over_relaxation_time_by_axis_1e18_per_ohm_m_s": {"best conducting": {"300 K": [0.048, 0.46, 3.8, 28], "600 K": [0.23, 0.36, 3.1, 26], "900 K": [1.2, 0.91, 2.7, 23]}, "second": {"300 K": [0.028, 0.28, 2.7, 25], "600 K": [0.23, 0.29, 2.5, 23], "900 K": [1.2, 0.89, 2.4, 21]}, "third": {"300 K": [0.016, 0.16, 1.8, 22], "600 K": [0.2, 0.23, 2.0, 21], "900 K": [1.1, 0.79, 2.0, 19]}}, "undoped_seebeck_coefficient_microvolt_per_K": {"300 K": -375, "600 K": -176, "900 K": -119}, "undoped_seebeck_coefficient_with_scattering_by_density_of_states_microvolt_per_K": {"300 K": -434, "600 K": -192, "900 K": -123}, "undoped_seebeck_coefficient_by_axis_microvolt_per_K": {"best conducting": {"300 K": -320, "600 K": -181, "900 K": -124}, "second": {"300 K": -388, "600 K": -159, "900 K": -110}, "third": {"300 K": -424, "600 K": -189, "900 K": -123}}, "undoped_conductivity_over_relaxation_time_1e18_per_ohm_m_s": {"300 K": 0.0065, "600 K": 0.29, "900 K": 1.2}, "undoped_conductivity_over_relaxation_time_by_axis_1e18_per_ohm_m_s": {"best conducting": {"300 K": 0.0069, "600 K": 0.3, "900 K": 1.2}, "second": {"300 K": 0.0068, "600 K": 0.3, "900 K": 1.2}, "third": {"300 K": 0.0058, "600 K": 0.27, "900 K": 1.1}}, "undoped_carriers_of_each_sign_per_cm3": {"300 K": 1.9e+16, "600 K": 1.1e+18, "900 K": 5.7e+18}, "fermi_level_below_the_valence_band_top_eV": {"300 K": [-0.09, -0.03, 0.04, 0.16], "600 K": [-0.24, -0.15, -0.02, 0.14], "900 K": [-0.32, -0.27, -0.11, 0.11]}, "conductivity_mass_in_electron_masses": {"300 K": [0.93, 0.94, 1.0, 1.1], "600 K": [1.1, 1.1, 1.1, 1.2], "900 K": [1.2, 1.2, 1.2, 1.3]}, "seebeck_mass_in_electron_masses": {"300 K": [1.8, 1.8, 2.2, 2.7], "600 K": [2.4, 2.4, 2.5, 2.7], "900 K": [2.5, 2.5, 2.5, 2.5]}, "highest_power_factor_over_relaxation_time_1e10_W_per_m_K2_s": {"300 K": 16, "600 K": 43, "900 K": 63}, "doping_at_that_power_factor_per_cm3": {"300 K": 5e+20, "600 K": 9e+20, "900 K": 1e+21}, "seebeck_coefficient_at_that_power_factor_microvolt_per_K": {"300 K": 110, "600 K": 141, "900 K": 174}, "gap_of_these_bands_eV": 0.28}, "ground_state": {"method": "r²SCAN", "program": "dft", "energy_above_hull_meV_per_atom": 3, "magnetic_order": "none"}, "notes_on_the_results": {"notes": ["The undoped crystal's own electrons and holes change the coefficient by 10 μV/K or more up to 10¹⁹ per cm³ at 600 K and up to 10²⁰ at 900 K, and the second set's often at heavier doping and lower temperature too. Those values, of which some even have their sign reversed, hang on the gap, and on giving electrons and holes the same relaxation time. r²SCAN usually makes a gap too narrow. HSE06 gives these bands a gap of 1.09 eV.", "The bands have a gap of 0.28 eV, against a gap of 0.29 eV without spin–orbit coupling.", "Within 0.3 eV of their top, the valence bands have maxima at Γ (one valley) and at Γ (one valley, shared by 2 bands, 0.05 eV lower).", "The highest power factor is sought among the dopings of 10¹⁷ to 10²¹ per cm³ that give the coefficient the carriers' own sign, and leave the Fermi level within 0.5 eV of the gap. At 900 K it is still rising at one of those limits."]}, "run_times": {"this_property": ["r²SCAN+SOC single point with band energies, 4 runs (8 atoms, 120 k-points): from 23 s (bands at 35 k-points) to 47 s (bands at 160 k-points) on 16 vCPUs (AMD EPYC), summing to 2.4 min.", "BoltzTraP2, band interpolation and Boltzmann transport (8 atoms, 12 bands, 398 irreducible k-points): 23 s on 4 vCPUs (AMD EPYC).", "BoltzTraP2, band interpolation and search for valleys (8 atoms, 12 bands, 398 irreducible k-points): 22 s on 4 vCPUs (AMD EPYC).", "Together these used 41 vCPU-minutes."]}}